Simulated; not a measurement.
{"what": "the Ga 2p XPS line, atom by atom", "series": ["the Ga 2p line in this stack, by the atom's bonds and depth, with typical atoms of the commonest and the most unlike bondings", "the Ga 2p line of Ga in each bonding at an interface, from that of the GaAs there, by the stack"], "stack": "HfO₂ on Ga-terminated GaAs(001)", "model": "The clean cell has 215 atoms and is 11.3 × 11.3 Å in the plane. It repeats 15 Å of GaAs and 13 Å of amorphous HfO₂, with no vacuum. The cell is a periodic stack of 15 Å of GaAs(001), at its own r²SCAN lattice in the plane, and 13 Å of amorphous HfO₂, of about 9.5 g/cm³. The channel's two faces have 30 Ga–O and 2 Ga–H bonds. The film has just enough oxygen to close every shell. The learned potentials NEP89 and PET-MAD melted the film and cooled it over about 160 ps, with restraints that kept the faces' chosen bonds, the layers and a small dipole, and kept it from crystallising. It was chosen from several such quenches for a clean gap and a weak field in the channel, in r²SCAN. r²SCAN made and undid 12 defects in it, to let it settle, and relaxed its atoms and its period. A real interface has many local structures, and this is only one model.", "method": "XPS binding energies by ΔSCF in VASP 6.6.1, with plane waves to 420 eV and PAW potentials, in the screened hybrid HSE06, the meta-GGA r²SCAN and the GGA PBEsol, each self-consistent. A binding energy is the total energy with one core electron taken from one atom, less the ground state's, with the atoms held. The valence electrons relax about the hole. The hole is spherical and has no spin, and the other core electrons are frozen, so there are no multiplets, spin–orbit splittings, satellites or widths. The structures were relaxed beforehand in our DFT code's HSE06. The runs have the one k-point (¼, ¼, ¼). The electron leaves the cell, and the hole's periodic images are removed by this study's own solution of Komsa and Pasquarello's model, with the layers' calculated optical permittivities. That leaves a lone hole at its nearest interface, with the thick layer on each side going on for ever, and with any layer of under 8.5 Å between them as it is. No layer has free carriers. The PAW files are As_GW, Ga_d, H, Hf_sv_GW and O. VASP's warning from BRMIX comes once, as a charged cell's run starts from neutral atoms' densities, and is harmless there. Where mixing didn't settle, a run went on by direct minimisation, and any error from FEXCP is that first try's.", "known_errors": "Against measurements, this study's HSE06 values (r²SCAN's at metals) were off on average by 0.32 eV (28.4%) in 55 shifts of atoms at interfaces or defects (with the right sign in 50 of the 51 of 0.3 eV or more), 0.33 eV (12.1%) in 16 shifts between layers (with the right sign in 16 of the 16 of 0.3 eV or more) and 0.42 eV (42% of a typical shift of 1 eV) in 38 lines counted from another element's or from a metal's Fermi level. Our marks are 25% with nine right signs in ten for each of the first two groups, and 0.5 eV for the third. By those, the first misses. Without GeO₂'s values, whose miss led us to change Ge's PAW file, the first group was 0.29 eV (26.6%) off, and the first misses. 49 more measured values have no calculated one. A measured peak's assignment to a bonding is itself often inferred, and some were measured on another shell, as Ga's and Ge's 3d. Of the shifts in the first two groups, Ga's 6 were 0.39 eV (55%) off, too small. As a test of the frozen core, HSE06's shifts between gas molecules were set against all-electron ΔSCF in PySCF: Ga 2p was, on average over 2 shifts, 0.08 eV (5%) too large. In r²SCAN, a cell of twice the area moved six shifts in three clean stacks by up to 0.04 eV (4% of a shift of 1 eV), and a 4 × 4 mesh of k-points by up to 0.01. A shift between two layers includes this model's interface dipole. Its error can only be judged from the band offsets, which have the functional's own error too. In our DFT code's HSE06 its barrier for holes from GaAs into amorphous HfO₂, as a mean over its interfaces, is 0.19 eV (8%) under the median of 3 laboratories' measurements, which span 0.8 eV.", "conventions": "A shift is positive where the binding energy is higher, and counts from a layer's mean line in the clean stack: Ga 2p from that of the GaAs. A mean line is that of the layer's regular inner atoms, with their mean initial state and the mean screening of up to three of them. A shift's initial-state part is that of the core's Kohn–Sham level in the ground state, and its final-state part is the rest, which comes from how the hole is screened. Each binding energy is calculated as a difference from the same line in a gas. A shift uses no measured value. The valence edge of GaAs is its bulk's, at the layer's middle in the clean stack, in each functional's own bands, and a crystal's includes spin–orbit coupling. Its distance from this cell's last filled level is our DFT code's, with r²SCAN's for PBEsol. A measurement from the Fermi level is higher by that level's height over the edge. An IAO charge is an atom's charge in our DFT code's intrinsic atomic orbitals, in HSE06, without the hole. Atoms keep their numbers in the clean stack. A depth counts from the plane that divides two layers, which an interface's own atoms can lie on either side of. Interface 1 is the upper cation-terminated (001) face of GaAs under HfO₂. Interface 2 is the lower cation-terminated (001) face of GaAs under HfO₂.", "mean_lines": [{"line": "Ga 2p", "layer": "GaAs", "inner_atoms": 32, "of_which_a_hole_counts_in_the_mean": 1, "shift_eV": "the zero", "Ga 2p binding energy from the valence edge of GaAs, less that of gaseous GaCl₃ from the vacuum, eV": {"HSE06": -9.62, "r²SCAN": -9.38, "PBEsol": -9.08}, "standard_deviation_of_their_initial_state_shifts_in_PBEsol_eV": 0.05, "slope_of_the_layer's_initial_state_shifts_along_z_in_PBEsol_eV_per_nm": -0.04, "part of the line that is screening by the other layers, in the continuum model, eV": 0.02}], "atoms_with_a_hole": [{"atom": "Ga86", "place": "0.8 Å into the GaAs from interface 1", "bonds_angstrom": {"O92": 1.823, "O98": 1.878, "As78": 2.392, "As77": 2.418}, "iao_charge": 0.62, "Ga 2p shift, eV": {"HSE06": 0.01, "r²SCAN": 0.0, "PBEsol": -0.03}, "parts_of_PBEsol's_shift_eV": {"initial_state": -0.57, "final_state": 0.54}}, {"atom": "Ga84", "place": "0.6 Å into the GaAs from interface 1", "bonds_angstrom": {"H96": 1.55, "O91": 1.873, "As76": 2.427, "As75": 2.442}, "iao_charge": 0.43, "Ga 2p shift, eV": {"HSE06": -0.25, "r²SCAN": -0.22, "PBEsol": -0.24}, "parts_of_PBEsol's_shift_eV": {"initial_state": -0.64, "final_state": 0.4}}, {"atom": "Ga40", "place": "6.2 Å into the GaAs from interface 2", "bonds_angstrom": {"As30": 2.443, "As48": 2.449, "As45": 2.459, "As31": 2.475}, "iao_charge": 0.08, "Ga 2p shift, eV": {"HSE06": 0.01, "r²SCAN": 0.01, "PBEsol": 0.01}, "parts_of_PBEsol's_shift_eV": {"initial_state": 0.01, "final_state": 0.0}}], "agreement_of_the_functionals_on_those_shifts": {"margin": 0.1, "all methods": {"on_each_atom's_sign": {"agree": 1, "disagree": 0, "too_close_to_tell": 2}, "on_each_pair's_order": {"agree": 2, "disagree": 0, "too_close_to_tell": 1}}, "r²SCAN against HSE06": {"on_each_atom's_sign": {"agree": 1, "disagree": 0, "too_close_to_tell": 2}, "on_each_pair's_order": {"agree": 2, "disagree": 0, "too_close_to_tell": 1}, "mean_difference": 0.00667, "mean_absolute_difference_as_percent_of_the_mean_size": null, "mean_absolute_difference_in_changes_between_atoms_as_percent_of_their_mean_size": 15.4}, "PBEsol against HSE06": {"on_each_atom's_sign": {"agree": 1, "disagree": 0, "too_close_to_tell": 2}, "on_each_pair's_order": {"agree": 2, "disagree": 0, "too_close_to_tell": 1}, "mean_difference": -0.01, "mean_absolute_difference_as_percent_of_the_mean_size": null, "mean_absolute_difference_in_changes_between_atoms_as_percent_of_their_mean_size": 19.2}}, "PBEsol's initial-state shifts of all the Ga atoms, with no hole": [{"layer": "GaAs", "bonded_to": "four As", "atoms": 32, "mean_eV": 0.0, "range_eV": [-0.1, 0.14]}, {"layer": "GaAs", "bonded_to": "two As, one H and one O", "atoms": 2, "mean_eV": -0.56, "range_eV": [-0.64, -0.47]}, {"layer": "GaAs", "bonded_to": "two As and two O", "atoms": 14, "mean_eV": -0.5, "range_eV": [-0.68, -0.27]}], "median minutes for one hole on 32 CPUs, with each functional starting from the last one's orbitals": {"PBEsol": 6.3, "r²SCAN": 6.9, "HSE06": 49.0}, "run_times": ["single points of the ground state in VASP, in PBEsol, then r²SCAN, then HSE06 (215 atoms): 4,150 s on 32 vCPUs (Intel Xeon).", "single points with a core hole in VASP, in PBEsol, then r²SCAN, then HSE06, 3 runs (215 atoms): 2,654 to 4,953 s each on 32 vCPUs (AMD EPYC)."]}